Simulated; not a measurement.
{"reaction": "PMe2Cl → PMe2 + Cl", "what": "Loss of Cl from chlorodimethylphosphine as a radical, in the gas", "ligands": {"Me": "methyl"}, "about": "Each species is calculated as one uncharged molecule in vacuum, in its lowest form found, whatever its form in a real solid, liquid or vapour. Molecules are chosen to fill series, and some have never been made.", "series": ["Loss of Cl from MMe2Cl as a radical, in the gas", "Loss of X from PMe2X as a radical, in the gas", "Loss of Cl from PClZ2 as a radical, in the gas"], "method": {"program": "The DFT code, in Gaussian basis sets, with all electrons and scalar relativity (X2C).", "structures": "Shapes, conformers and spins were searched with the learned potential OrbMol-v2. The lowest few of each spin were then relaxed in PBE0-D3(BJ), which also gave the harmonic vibrations. That used x2c-TZVPPall on C and H, and the energies' basis on other atoms.", "energies": "Single points on those structures, each with a search for lower electronic states, in x2c-TZVPPall (quadruple zeta from K on) with added diffuse functions, and with no counterpoise correction. Open shells are unrestricted, and so is a singlet where that lowers it. Each species has the spin that is lowest in ωB97M-V, which is the main method. ωB97M(2) is a double hybrid.", "CCSD(T)": "On restricted Hartree–Fock orbitals, in x2c-TZVPPall, plus MP2's change on going to x2c-QZVPPall with added diffuse functions. Hf to Hg instead have cc-pwCVTZ-PP and cc-pwCVQZ-PP, with core potentials. The valence is correlated, with any shells just under it, and the rest is frozen. It isn't extrapolated to a complete basis.", "thermal_terms": "An ideal gas at 1 bar, of rigid rotors with PBE0-D3(BJ)'s unscaled harmonic vibrations. The entropy of modes under about 100 cm⁻¹ is damped by Grimme's formula. Only one conformer counts, so entropies and free energies of floppy molecules are rough. All the methods share these terms, and the spin–orbit shift.", "charges_and_bond_orders": "Intrinsic charges and spin populations come from the DFT code's own form of intrinsic atomic orbitals, and bond orders are Wiberg–Mayer indices in similar orbitals.", "spin_orbit_coupling": "Only degenerate radicals' first-order lowering is counted, from their PBE0 orbitals, or for a free atom from the DFT code's built-in PBE atom."}, "check_against_measurements": "On 36 measured main-group bond enthalpies (nearly all to H, halogens or alkyls, and none of them to Ga or In), ωB97M-V is off by a mean of 10 kJ/mol (3.1%), and passes the marks that were set beforehand. Its changes between like molecules are 18% off, and 40 of the 40 clear ones have the right sign. The other methods' mean errors are PBE0-D3(BJ) 4.7% on 39, r²SCAN-D4 5.4% on 39, ωB97M(2) 3.3%, CCSD(T) 3.3% on 38. Cases that the two ωB97M functionals were probably fitted to don't count for those.", "check_of_the_search": "Of 139 random reactions that were searched again, with 2.5 times the effort and other random starts, 0 of 263 species and 2 of 32 saddles came out over 4 kJ/mol lower. The largest fall in a barrier was 41 kJ/mol (13%). The reaction enthalpies moved by a mean of 0.1 kJ/mol (0.04%). That leaves out 1 whose repeat hadn't ended.", "products_less_reactants": {"enthalpy_at_298_K_kJ_per_mol": {"ωB97M-V": 361.8, "PBE0-D3(BJ)": 351.6, "r²SCAN-D4": 348.1, "ωB97M(2)": 356.9, "CCSD(T)": 347.2}, "agreement": "The 5 values agree on its sign. They span 15 kJ/mol, or 4% of ωB97M-V's.", "its_parts_kJ_per_mol": {"ωB97M-V electronic energy": 370.3, "spin–orbit shift": -3.7, "PBE0-D3(BJ) zero-point energy": -8.4, "heating to 298 K": 3.6}, "PBE0-D3(BJ)_entropy_at_298_K_J_per_mol_K": 135, "ωB97M-V_Gibbs_energy_at_1_bar_kJ_per_mol": {"298 K": 322, "500 K": 294, "700 K": 267}, "D3(BJ)_dispersion's_part_of_PBE0's_value_kJ_per_mol": 6.9}, "the_broken_bond_in_PBE0-D3(BJ)": {"ligand": "Cl", "distances_Å": {"P–Cl": 2.078}, "bond_order": 0.88, "relaxed_force_constant_N_per_m": 239, "ligand's_intrinsic_charge_e": -0.31, "ligand's_Bader_charge_e": -0.61, "electronic_energy_to_part_the_unrelaxed_fragments_kJ_per_mol": 362, "their_relaxation_afterwards_kJ_per_mol": {"the rest": -2, "the ligand": 0}}, "ceilings_on_the_rate": {"method": "A rough ceiling, as no path was searched: the equilibrium constant, times the rate at which the two products would rejoin if every collision of hard spheres 5 Å across did so, and at most kT/h. A barrier to rejoining, a change of spin or the need to line up makes the real rate lower, perhaps by powers of ten. It's the forward rate alone, in the high-pressure limit, so a small molecule at a reactor's pressure can be far slower, and a surface far faster. The rates aren't checked against measurements, and an error of 10 kJ/mol changes one 8-fold at 300 °C. The methods share their entropies, whose error can be tenfold too, and isn't in the spread.", "200 °C": {"log10_of_the_rate_per_s": {"ωB97M-V": -23.0, "PBE0-D3(BJ)": -21.8, "r²SCAN-D4": -21.5, "ωB97M(2)": -22.4, "CCSD(T)": -21.4}, "spread_across_methods_in_powers_of_ten": 1.6, "in_ωB97M-V": {"set_by": "the products' parting", "ΔH_kJ_per_mol": 362, "log10_of_the_prefactor_of_exp(−ΔH/RT)_per_s": 17.0}}, "300 °C": {"log10_of_the_rate_per_s": {"ωB97M-V": -16.0, "PBE0-D3(BJ)": -15.1, "r²SCAN-D4": -14.8, "ωB97M(2)": -15.6, "CCSD(T)": -14.7}, "spread_across_methods_in_powers_of_ten": 1.3, "in_ωB97M-V": {"set_by": "the products' parting", "ΔH_kJ_per_mol": 362, "log10_of_the_prefactor_of_exp(−ΔH/RT)_per_s": 17.0}}, "400 °C": {"log10_of_the_rate_per_s": {"ωB97M-V": -11.2, "PBE0-D3(BJ)": -10.4, "r²SCAN-D4": -10.1, "ωB97M(2)": -10.8, "CCSD(T)": -10.0}, "spread_across_methods_in_powers_of_ten": 1.1, "in_ωB97M-V": {"set_by": "the products' parting", "ΔH_kJ_per_mol": 362, "log10_of_the_prefactor_of_exp(−ΔH/RT)_per_s": 16.9}}}, "species": [{"species": "PMe2Cl", "name": "chlorodimethylphosphine", "formula": "C2H6ClP", "spin": "singlet", "starts_relaxed": {"by the learned potential": 16, "by DFT, until clearly higher": 1}, "in_PBE0-D3(BJ)": {"bonds_to_the_centre": [{"ligand": "Me", "count": 2, "distances_Å": {"P–C": 1.831}, "bond_order": 0.98, "relaxed_force_constant_N_per_m": 291, "ligand's_intrinsic_charge_e": -0.17}, {"ligand": "Cl", "count": 1, "distances_Å": {"P–Cl": 2.078}, "bond_order": 0.88, "relaxed_force_constant_N_per_m": 239, "ligand's_intrinsic_charge_e": -0.31}], "angles_degrees": {"C–P–C": [99], "C–P–Cl": [99]}, "centre's_charge_e": {"intrinsic": 0.64, "Bader": 1.58}, "dipole_moment_D": 2.41, "highest_filled_level_eV": -6.94, "orbital_gap_eV": 6.47, "zero_point_energy_kJ_per_mol": 201.5, "entropy_at_298_K_J_per_mol_K": 323, "strongest_harmonic_infrared_bands_[cm⁻¹,km/mol]": [[488, 54], [687, 15], [894, 22], [968, 22], [1465, 16]], "atoms_Å": "P 0.000 0.000 0.000; C -1.597 0.381 0.811; H -1.532 0.320 1.899; H -2.360 -0.308 0.452; H -1.885 1.395 0.520; C 1.094 1.081 0.993; H 0.929 0.963 2.064; H 0.889 2.116 0.704; H 2.135 0.861 0.756; Cl 0.410 -1.816 0.924"}}, {"species": "PMe2", "name": "dimethylphosphorus", "formula": "C2H6P", "spin": "doublet", "⟨S²⟩_in_ωB97M-V": 0.753, "starts_relaxed": {"by the learned potential": 16, "by DFT, until clearly higher": 1}, "in_PBE0-D3(BJ)": {"bonds_to_the_centre": [{"ligand": "Me", "count": 2, "distances_Å": {"P–C": 1.839}, "bond_order": 1.02, "relaxed_force_constant_N_per_m": 285, "ligand's_intrinsic_charge_e": -0.17}], "angles_degrees": {"C–P–C": [98]}, "centre's_charge_e": {"intrinsic": 0.34, "Bader": 1.01}, "centre's_intrinsic_spin_population": 0.97, "dipole_moment_D": 1.52, "highest_filled_level_eV": -5.94, "orbital_gap_eV": 3.81, "zero_point_energy_kJ_per_mol": 193.1, "entropy_at_298_K_J_per_mol_K": 293, "strongest_harmonic_infrared_bands_[cm⁻¹,km/mol]": [[718, 21], [967, 27], [1459, 22], [3030, 22], [3103, 15]], "atoms_Å": "P 0.000 0.000 0.000; C 0.549 -0.385 -1.713; H -0.306 -0.633 -2.349; H 1.062 0.476 -2.142; H 1.233 -1.237 -1.720; C -0.792 -1.613 0.393; H -1.197 -1.593 1.405; H -0.068 -2.429 0.323; H -1.608 -1.826 -0.304"}}, {"species": "Cl", "name": "chlorine atom", "formula": "Cl", "smiles": "[Cl]", "spin": "doublet", "⟨S²⟩_in_ωB97M-V": 0.752}], "run_times": ["search over shapes, conformers and spins, with the learned potential OrbMol-v2, 2 runs (9 to 10 atoms): 14 to 24 s each on 4 vCPUs (AMD EPYC).", "PBE0-D3(BJ) relaxations and vibrations, in the DFT code, 3 runs (1 to 10 atoms): 5 to 67 s each on 4 vCPUs (AMD EPYC, Intel Xeon).", "single points in four functionals, with PBE0's charges and bond orders, in the DFT code, 3 runs (1 to 10 atoms): 7 to 57 s each on 4 vCPUs (AMD EPYC, Intel Xeon).", "CCSD(T) in a triple-zeta basis, and MP2 in a quadruple-zeta one, in the DFT code, 2 runs (9 to 10 atoms): 29 to 36 s each on 8 vCPUs (AMD EPYC).", "CCSD(T) in a triple-zeta basis, and MP2 in a quadruple-zeta one, in the DFT code (1 atoms): 4 s on 4 vCPUs (AMD EPYC).", "PBE0-D3(BJ) single points of the two unrelaxed fragments, in the DFT code (9 atoms): 5 s on 4 vCPUs (AMD EPYC)."]}